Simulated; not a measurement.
{"formula": "C10H12N2O3S", "space_group": "P-1", "property": "orbital make-up of the electronic states", "method": {"name": "r²SCAN+rVV10, with Löwdin's projections of the states", "program": "our DFT code", "known_error": "In our tests on 61 crystals, our DFT code and VASP agreed within 0.05 eV on a centre and 1 point on a share nine times in ten, but another choice of orbitals often changes a share by 10 to 60% of itself, and typically moves a centre by 0.1 eV, or by 0.3 for an early metal's d and 0.7 for a metal's p."}, "notes": ["Our DFT code projects the states on free atoms' orbitals, made orthogonal by Löwdin's method, and our own script averages over energy, so counts and shares are approximate.", "A shell's centre is the mean energy of the middle 80% of its filled states, over all its element's atoms, and its marks are the means around their 10% and 90% points. Its count includes its share of the bonds, so a formally empty shell has one too.", "What a shell has below the lowest energy that is counted, as in the 2s bands of N, O and F, is left out, so its count can be short.", "Energies are from the valence-band top, and states are counted down to −12 eV. A shell may have gaps between its marks, so its centre is a mean and needn't be a level. Weight in a distant band can pull a mark far out, and the centre too.", "The shares of the highest filled and the lowest empty state are means over any states that are degenerate with them. Those within 0.3 eV can differ, since a flatter band nearby can outweigh that state.", "The rest of the states lies in shells that aren't named, such as most elements' outer s, or in no orbital, as between the atoms.", "The remaining notes are on the crystal's structure and ground state.", "In a crystal of molecules, the gap in r²SCAN+rVV10 was typically 35 to 45% narrower than by G₀W₀ in our tests."], "values": {"filled_shells": {"C 2p": {"electrons_per_atom": 2.8, "centre_eV": -5.16, "lower_mark_eV": -9.5, "upper_mark_eV": -1.1}, "H 1s": {"electrons_per_atom": 0.6, "centre_eV": -5.87, "lower_mark_eV": -9.8, "upper_mark_eV": -3.1}, "O 2p": {"electrons_per_atom": 4.4, "centre_eV": -3.79, "lower_mark_eV": -8.2, "upper_mark_eV": -1.1}, "N 2p": {"electrons_per_atom": 2.7, "centre_eV": -6.74, "lower_mark_eV": -9.8, "upper_mark_eV": -1.3}, "S 3p": {"electrons_per_atom": 3.8, "centre_eV": -3.04, "lower_mark_eV": -6.2, "upper_mark_eV": -0.6}}, "shares_within_0.3_eV_of_the_valence_band_top_percent": {"C 2p": 60, "O 2p": 24, "N 2p": 10, "H 1s": 3, "S 3p": 2, "the rest": 2}, "shares_within_0.3_eV_of_the_conduction_band_bottom_percent": {"N 2p": 33, "O 2p": 31, "C 2p": 24, "S 3p": 6, "H 1s": 1, "the rest": 4}, "shares_of_the_highest_filled_state_percent": {"C 2p": 61, "O 2p": 27, "N 2p": 6, "H 1s": 3, "S 3p": 1, "the rest": 2}, "shares_of_the_lowest_empty_state_percent": {"N 2p": 33, "O 2p": 31, "C 2p": 24, "S 3p": 5, "H 1s": 2, "the rest": 5}}, "structure": {"cell": {"a": 6.652, "b": 7.97, "c": 9.947, "alpha": 89.13, "beta": 89.12, "gamma": 85.91}, "sites": [["C", "2i", -0.0089, 0.2467, 0.0149], ["C", "2i", 0.0671, 0.6513, 0.0952], ["C", "2i", 0.0766, 0.4094, 0.8191], ["C", "2i", 0.1086, 0.9043, 0.7907], ["C", "2i", 0.1951, 0.2056, 0.0384], ["C", "2i", 0.2325, 0.904, 0.4418], ["C", "2i", 0.2807, 0.3701, 0.8427], ["C", "2i", 0.3004, 0.546, 0.3984], ["C", "2i", 0.3395, 0.2689, 0.9525], ["C", "2i", 0.4364, 0.6326, 0.3202], ["H", "2i", 0.02, 0.0194, 0.8193], ["H", "2i", 0.0237, 0.8339, 0.7198], ["H", "2i", 0.0335, 0.4899, 0.734], ["H", "2i", 0.0865, 0.8661, 0.4101], ["H", "2i", 0.2256, 0.6161, 0.1087], ["H", "2i", 0.1799, 0.6081, 0.4562], ["H", "2i", 0.2443, 0.1289, 0.124], ["H", "2i", 0.2505, 0.937, 0.7453], ["H", "2i", 0.229, 0.0406, 0.4487], ["H", "2i", 0.2749, 0.8462, 0.5379], ["H", "2i", 0.4182, 0.5746, 0.7486], ["H", "2i", 0.4979, 0.2404, 0.9735], ["O", "2i", 0.1523, 0.3123, 0.4629], ["O", "2i", 0.1618, 0.8033, 0.9059], ["O", "2i", 0.4268, 0.2803, 0.3395], ["N", "2i", 0.2947, 0.3747, 0.4], ["N", "2i", 0.4228, 0.4463, 0.758], ["S", "2i", 0.4254, 0.8514, 0.3184]], "relaxed_in": "r²SCAN+rVV10", "starting_structure": "a measured one from the Crystallography Open Database"}, "ground_state": {"method": "r²SCAN+rVV10", "program": "our DFT code", "energy_above_hull_meV_per_atom": 331, "magnetic_order": "none"}, "notes_on_the_results": {"notes": ["The remaining notes are on the crystal's structure and ground state.", "Its volume ends 7% smaller than in the measured structure from which it began. The calculation leaves out thermal and zero-point expansion."]}, "run_times": {"this_property": ["Our DFT code, r²SCAN+rVV10 single point with density of states (56 atoms, 48 k-points, 378-point k-mesh for the density of states): 2.2 min on 16 vCPUs (Intel Xeon)."]}}